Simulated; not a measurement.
{"fragment": "NH2", "formula": "H2N", "covered_by": "N(CH3)2*, 3 in the cell, or 2.7 a nm²", "face": "Mo(110)", "about": "Part of a network of reactions for the thermal atomic layer deposition of Mo on itself. The slab was cut from the crystal at rev-vdW-DF2's lattice (a = 3.149 Å), and is 6.7 Å thick, with its lowest 50% of atoms held. In rev-vdW-DF2's tests of this slab with Cl, CO and an adatom, a finer k-mesh than the energies' moved an energy of adsorption by up to 0.03 eV (1.5%), a wider cell (where the site was the same) by 0.02 eV (0.8%), and more held layers by 0.02 eV (0.9%), where the percentages are of those energies' mean size. ", "method": "Plane-wave PAW DFT in our DFT code. rev-vdW-DF2 made the structures and vibrations, from starts that learned potentials proposed, and r²SCAN+rVV10, optB88-vdW and RPBE are single points on those structures. optB88-vdW is close kin to rev-vdW-DF2, so their agreement shows little. RPBE has no dispersion, so it binds large fragments too weakly, to the slab and to each other. A star marks what is adsorbed. Energies are electronic, with no zero-point energy unless they say so. PET-MAD ran with D3 dispersion. The slab is Mo64, with its lowest 32 atoms held, in a cell of 1.12 nm² by 22.5 Å, with a dipole correction. Its k-mesh is 2×2 shifted for structures and 3×3 for energies, which are extrapolated from a Gaussian smearing of 0.2 eV. Each energy had a search for lower electronic states. rev-vdW-DF2's also tested for a magnet, and the other methods have spin only where it found one. In a bond or a structure the slab's atoms are marked (s) and the layer's (l), and z is from the slab's highest atom under the layer alone. Atoms count as bonded within 1.22 times the sum of their covalent radii plus 0.1 Å, and hollows of different stacking aren't told apart. Wavenumbers are with the slab held still, so by the reduced mass the stretch of a bond to one of its atoms is too low, by up to about half where that atom is much the lighter. The layer is held still too, so the stretch of a heavy atom's bond to one of its light atoms can be several times too low. The layer's copies are spectators, and whatever the equation names is added to them. Every structure has that same count, which stay whole on the slab but are arranged anew, and its energy is taken against the layer alone, as its own search arranged it, which needn't be the lowest way. What is added can squeeze the spectators into the rest of a small cell, which can cost more than on a wide face at this coverage. Only a metal atom that is added, bare or in a complex, may bond to spectators, and not if one of its ligands is their like. Any other bond to one counts as another species, and so as another step. Whether such a layer would form, or last at a process's temperature, isn't tested here.", "the_layer_alone_in_rev-vdW-DF2": {"copies_by_their_bonds": {"N to 2 Mo": 3}}, "known_errors": ["Against 9 binding energies of H, O and small molecules on Ru, Rh and Ir, derived from measurements, the mean absolute error was 0.33 eV (29% of the mean size) in rev-vdW-DF2, 0.49 (43%) in r²SCAN+rVV10, 0.33 (29%) in optB88-vdW and 0.29 (25%) in RPBE. In rev-vdW-DF2, all of them were too strong. RPBE's error is mostly that of NH₃ and two alkanes, which it binds too weakly or not at all. In rev-vdW-DF2, 7 differences between them of over 0.2 eV (0.61 on average) were 25% off, and 100% had the right sign. So rev-vdW-DF2 missed our pass mark (0.2 eV and 25%, with differences under 50% off and 85% right in sign). Trends between faces are barely tested. No measured case had a halogen, a precursor or a large ligand, or was on Mo or a compound.", "That check is of clean faces. Among spectators only two values were checked, water's binding among O on Ru and CO's barrier to burning among O on Rh (with 0.44 of a layer, against the measured 0.5), and the mean absolute error was 0.18 eV (20% of the mean size) in rev-vdW-DF2, 0.33 (37%) in r²SCAN+rVV10, 0.18 (21%) in optB88-vdW and 0.27 (30%) in RPBE. These are too few for a pass.", "A lower arrangement may exist. A fragment that is no step's reactant has seldom had such a start.", "Of 161 random states and tops on covered faces, a search twice as long from another seed found one lower by over 0.1 eV for 29 (18%), by 1.12 eV at most, and only a higher one for 25. It found one for 1 of the 2 that had none.", "In 14 random cases with no spin in the narrower cells, VASP's r²SCAN+rVV10 gave the saddles' heights over their two ends within 0.008 eV of this program's on average (1.0% of their mean size), and 0.04 eV at worst."], "search": "The learned potential PET-MAD relaxed 72 starts, and then 32 changes to the lowest. Some were set aside, as a spectator broke up (8 starts). Another learned potential relaxed the lowest again. DFT relaxed 4 of the proposed structures.", "reaction": "NH3(g) → NH2* + 0.5 H2(g)", "its_energy_eV": {"covered": {"rev-vdW-DF2": -1.21, "r²SCAN+rVV10": -1.27, "optB88-vdW": -1.24, "RPBE": -0.69, "range": "0.58 eV, 53% of their mean size (0.06 eV without RPBE)", "signs": "agree"}, "clean": {"rev-vdW-DF2": -1.24, "r²SCAN+rVV10": -1.3, "optB88-vdW": -1.27, "RPBE": -0.73}}, "rise_from_the_clean_face_eV": {"rev-vdW-DF2": 0.03, "r²SCAN+rVV10": 0.04, "optB88-vdW": 0.02, "RPBE": 0.04, "range": "0.02 eV, of values near zero (0.02 eV without RPBE)", "signs": "too near zero to tell"}, "in_rev-vdW-DF2": {"bonded": "N to 2 Mo", "bonded_on_the_clean_face": "N to 2 Mo", "bonds_to_the_slab_Å": {"N1–Mo(s)": [2.18, 2.18]}, "own_bonds_Å": {"N1–H2": 1.02, "N1–H3": 1.02}, "bader_charge_e": -0.54, "bader_charges_e": {"N1": -1.21, "H2": 0.34, "H3": 0.33}, "work_function_eV": {"the_layer_alone": 3.48, "with_it": 3.29}, "wavenumbers_cm-1": "143 295 463 602 627 655 1480 3311 3394", "to_the_nearest_spectators_Å": ["H3–H(l) 2.90", "H2–H(l) 3.13", "H2–H(l) 4.13"], "structure_Å": "N1 0.00 0.00 1.68; H2 0.03 -0.82 2.29; H3 -0.02 0.84 2.27; Mo(s) -1.35 0.02 -0.03; Mo(s) 1.36 -0.11 -0.01; H(l) -2.62 2.11 2.10; H(l) 1.20 -3.56 3.24; H(l) -3.48 -2.99 2.06"}, "run_times": ["a search for a fragment's layers with the learned potential PET-MAD (136 atoms): 2,316 s on 16 vCPUs (AMD EPYC).", "anneals by molecular dynamics, and relaxations with a learned potential, and not DFT (91 atoms): 99 s on one shared H100.", "relaxations with a learned potential, and not DFT, 2 runs (91 to 94 atoms): 2 s each on one shared H100.", "rev-vdW-DF2 relaxation of a slab in our DFT code, 9 runs (91 to 94 atoms): 56 to 356 s each on 16 vCPUs (AMD EPYC, Intel Xeon).", "rev-vdW-DF2 single point on a slab in our DFT code, with a search for lower electronic states, 4 runs (91 to 94 atoms): 29 to 574 s each on 16 vCPUs (AMD EPYC, Intel Xeon).", "a search for a fragment's poses with the learned potential PET-MAD (67 atoms): 61 s on 16 vCPUs (AMD EPYC).", "a search for a fragment's poses among spectators with the learned potential PET-MAD (94 atoms): 316 s on 16 vCPUs (Intel Xeon).", "r²SCAN+rVV10 single point on a slab in our DFT code, with a search for lower electronic states, 2 runs (91 to 94 atoms): 136 to 415 s each on 16 vCPUs (AMD EPYC, Intel Xeon).", "optB88-vdW single point on a slab in our DFT code, with a search for lower electronic states, 2 runs (91 to 94 atoms): 51 to 137 s each on 16 vCPUs (AMD EPYC, Intel Xeon).", "RPBE single point on a slab in our DFT code, with a search for lower electronic states, 2 runs (91 to 94 atoms): 36 to 41 s each on 16 vCPUs (AMD EPYC).", "rev-vdW-DF2 force constants of an adsorbate by finite differences in our DFT code (94 atoms): 361 s on 16 vCPUs (Intel Xeon)."]}